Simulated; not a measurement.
{"formula": "La2Se2S", "space_group": "Cmc2_1", "property": "effective masses", "method": {"name": "r²SCAN+rVV10 without spin–orbit coupling or phonons, as the bare bands' conductivity masses, averaged over each edge's carriers at 300 K", "program": "The DFT code and BoltzTraP2 26.3.1", "known_error": "In our tests against HSE06 with spin–orbit coupling, r²SCAN's mean masses were 8% off for the electrons of 12 semiconductors and 13% off for the holes of nine, which were mostly too light."}, "notes": ["A carrier's mass is the harmonic mean over directions.", "The distance to the next band is the least at one k-point, among the states within 0.1 eV of the edge.", "Coordinates of k are in the reciprocal axes of the conventional cell.", "The remaining notes are on the crystal's structure and ground state.", "The gap in r²SCAN+rVV10 is typically 20 to 30% too narrow, by our tests."], "structure": {"cell": {"a": 4.279, "b": 17.675, "c": 7.38}, "sites": [["La", "4a", 0, 0.0532, 0], ["La", "4a", 0, 0.3154, 0.029], ["Se", "4a", 0, 0.3082, 0.4695], ["Se", "4a", 0, 0.4671, 0.2047], ["S", "4a", 0, 0.1095, 0.3643]], "relaxed_in": "r²SCAN+rVV10", "starting_structure": "a calculated one from the Alexandria database"}, "values": {"electron_mass_mₑ": 0.48, "electron_masses_by_direction_mₑ": {"along a": 0.43, "along b": 0.49, "along c": 0.54}, "electron_density_of_states_mass_mₑ": 0.47, "effective_density_of_conduction_states_at_300_K_per_cm3": 8.2e+18, "conduction_bottom_at": "zone-boundary point k = (0, 1, 0)", "distance_to_the_next_conduction_band_eV": 0.96, "hole_mass_mₑ": 0.74, "hole_masses_by_direction_mₑ": {"along b": 0.35, "along a": 1.4, "along c": 2.4}, "hole_density_of_states_mass_mₑ": 1.0, "effective_density_of_valence_states_at_300_K_per_cm3": 2.5e+19, "valence_top_at": "Γ", "distance_to_the_next_valence_band_eV": 0.36}, "ground_state": {"method": "r²SCAN+rVV10", "program": "dft", "energy_above_hull_meV_per_atom": 80, "magnetic_order": "none"}, "run_times": {"this_property": ["r²SCAN+rVV10 single point with band energies (10 atoms, 40 k-points, bands at 42 k-points): 29 s on 4 vCPUs (AMD EPYC).", "r²SCAN+rVV10 single point with band energies, 5 runs (10 atoms, 40 k-points): from 18 s (bands at 110 k-points) to 29 s (bands at 320 k-points) on 16 vCPUs (AMD EPYC), summing to 1.9 min.", "BoltzTraP2, band interpolation and Boltzmann transport (10 atoms, 3 bands, 473 irreducible k-points): 13 s on 4 vCPUs (AMD EPYC).", "Together these used 34 vCPU-minutes."]}}